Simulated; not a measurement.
{"formula": "Fe2CrSe4", "space_group": "Cm", "property": "band gap", "method": {"name": "HSE06, without phonons or spin–orbit coupling", "program": "dft", "known_error": "In our tests on 44 magnetic insulators of 3d metals, HSE06 missed the measured gap, mostly an edge of absorption, by 0.7 eV on average, and was usually too wide."}, "notes": ["Whether the gap is direct is judged in the zone of the magnetic cell, which is twice as large as the crystal's primitive cell and folds its bands.", "HSE06 can open a false gap in a magnetic chalcogenide, pnictide or intermetallic compound of V, Cr, Fe, Co or Ni that is really a metal, or make a real gap far too wide: in one of our tests three times the measured one.", "The remaining notes are on the crystal's structure and ground state.", "r²SCAN's large moments can open a gap in a chalcogenide or pnictide of Fe, Co or Ni that is really a metal, as FeSe is, though a real gap may also be over twice as wide.", "r²SCAN can choose the wrong magnetic order, or give one to a crystal that really has none."], "caution": "The crystal's structure or ground state is in some doubt; see the notes after the results.", "structure": {"cell": {"a": 13.187, "b": 3.662, "c": 6.468, "beta": 119.66}, "sites": [["Fe", "2a", 0, 0, 0], ["Fe", "2a", 0.2338, 0, 0.2883], ["Cr", "2a", 0.5001, 0, 0.5685], ["Se", "2a", 0.1309, 0, 0.831], ["Se", "2a", 0.3668, 0, 0.7393], ["Se", "2a", 0.6061, 0, 0.3257], ["Se", "2a", 0.8739, 0, 0.2659]], "relaxed_in": "r²SCAN", "starting_structure": "a calculated one from the Materials Project"}, "values": {"band_gap_eV": 0.78, "gap_type": "indirect", "least_direct_gap_eV": 0.9}, "ground_state": {"method": "r²SCAN", "program": "dft", "energy_above_hull_meV_per_atom": 71, "band_gap_eV": 0.29, "magnetic_order": "antiferromagnetic"}, "notes_on_the_results": {"notes": ["The remaining notes are on the crystal's structure and ground state.", "Only estimates put some other structures of this formula higher, so one may still be lower. They rest partly on a stored DFT result in the DFT code's r²SCAN, and partly on a structure that a learned potential relaxed, and DFT didn't."]}, "run_times": {"this_property": ["HSE06 single point with band energies, 3 runs (14 atoms, 30 k-points, spin-polarised): from 72 s (bands at 5 k-points) to 99 s (bands at 13 k-points) on 16 vCPUs (AMD EPYC), summing to 4.4 min.", "PBEsol+U single point, 6 runs (14 atoms, 12 k-points, spin-polarised): 10 to 21 s each on 4 vCPUs (AMD EPYC), summing to 89 s.", "PBEsol+U search for the lowest filling of the orbitals (14 atoms, 12 k-points, spin-polarised, light settings): 8.1 min on 4 vCPUs (AMD EPYC).", "Together these used 1.8 vCPU-hours."]}}